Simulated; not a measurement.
{"formula": "Cs2AgAsI6", "space_group": "Fm-3m", "property": "refractive index and optical absorption", "method": {"name": "r²SCAN+rVV10 by independent particles, moved to HSE06's gap, without excitons, local fields, phonons or spin–orbit coupling", "program": "dft", "known_error": "In our tests on 54 crystals with direct gaps over 1.2 eV, it missed the refractive index measured below the gap by 3% on average, while Abbe numbers were about a quarter too high, and absorption near the edge was often only half the measured."}, "notes": ["The onsets share the error of HSE06's gap. In our tests on 80 compounds of Cu or Ag, HSE06 missed the measured gap by 0.35 eV on average, and was usually too narrow.", "Coordinates of k are in the reciprocal axes of the conventional cell.", "The remaining notes are on the crystal's structure and ground state.", "r²SCAN+rVV10 puts Cu's and Ag's filled d levels too high, so such a compound's gap is typically 1 to 2 eV too narrow, and can close."], "caution": "Some of these results are doubtful; see the notes after them.", "structure": {"cell": {"a": 11.635}, "sites": [["Cs", "8c", 0.25, 0.25, 0.25], ["Ag", "4a", 0, 0, 0], ["As", "4b", 0.5, 0.5, 0.5], ["I", "24e", 0.2536, 0, 0]], "relaxed_in": "r²SCAN+rVV10", "starting_structure": "a calculated one from the Alexandria database"}, "values": {"refractive_index_at_long_wavelengths": 2.8, "electronic_permittivity": 7.87, "refractive_index_at_589_nm": 4.06, "abbe_number": null, "onset_of_direct_absorption_at_1_per_μm_eV": 1.79, "onset_above_band_gap_eV": 1.01, "onset_of_direct_absorption_at_10_per_μm_eV": 1.96, "direct_absorption_at_589_nm_per_μm": 20, "efficiency_of_an_ideal_solar_cell_0.5_μm_thick_by_direct_absorption_percent": 8.6}, "ground_state": {"method": "r²SCAN+rVV10", "program": "dft", "energy_above_hull_meV_per_atom": 18, "magnetic_order": "none"}, "notes_on_the_results": {"notes": ["Every transition is moved up by 0.45 eV, which makes the least direct gap 1.79 eV, as in HSE06. The band gap in HSE06 is 0.78 eV, and without phonons nothing is absorbed between the two.", "The transition across r²SCAN+rVV10's least direct gap, at a point near k = (0.49, 0.46, 0.46), is allowed: its Kane energy 2|p|²/m is 1.55 eV, as a mean over polarisations. That is summed over the 2 transitions within about 0.03 eV of the lowest.", "Up to 9 eV, the mean ε₂, smoothed by 0.1 eV, has peaks of 15 at 2.8 eV and 6.4 at 7.2 eV.", "Light of 589 nm lies above the direct gap, so the index there is the real part of a complex one, which we haven't tested and which can change fast with the wavelength. The index doesn't rise from 656 nm to 486, where it is 3.89 and 3.09, so it has no Abbe number.", "Sunlight (AM1.5G) offers 56.0 mA/cm² above the band gap of 0.78 eV, of which a film 500 nm thick on a mirror, with no reflection at its front, absorbs 19.9 by direct transitions. With only the radiative loss of a perfect absorber with that gap, a film's efficiency would be 8.6%. With so indirect a gap a real film also absorbs with a phonon's help, as silicon does, and could be far more efficient.", "Spin–orbit coupling, which is left out, narrows the least direct gap by 0.30 eV, and may move the onsets by as much. A solar cell's efficiency could be far from this one."]}, "run_times": {"this_property": ["HSE06 single point with band energies (10 atoms, 4×4×4 k-mesh, bands at 1 k-point): 37 s on 16 vCPUs (Intel Xeon).", "HSE06 single point (10 atoms, 4×4×4 k-mesh): 17 s on 16 vCPUs (AMD EPYC).", "r²SCAN+rVV10 single point with independent-particle optics (10 atoms, 5×5×5 k-mesh, 143 bands, k·p interpolation between the k-points): 66 s on 4 vCPUs (Intel Xeon).", "r²SCAN+rVV10 single point with independent-particle optics (10 atoms, 5×5×5 k-mesh, 1 k-point for the optics, 18 empty bands): 46 s on 4 vCPUs (Intel Xeon).", "Together these used 22 vCPU-minutes."]}}